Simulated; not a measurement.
{"formula": "AgCu2SbS4", "space_group": "I-42m", "property": "band gap", "method": {"name": "HSE06, without phonons or spin–orbit coupling, but for the values that name the coupling", "program": "dft", "known_error": "In our tests on 80 compounds of Cu or Ag, HSE06 missed the measured gap by 0.35 eV on average, and was usually too narrow."}, "notes": ["The change that spin–orbit coupling makes to the gap is from HSE06 made self-consistent with it.", "The remaining notes are on the crystal's structure and ground state.", "r²SCAN puts Cu's and Ag's filled d levels too high, so such a compound's gap is typically 0.6 to 1.1 eV too narrow, and can close."], "structure": {"cell": {"a": 5.579, "c": 10.708}, "sites": [["Ag", "2a", 0, 0, 0], ["Cu", "4d", 0, 0.5, 0.25], ["Sb", "2b", 0, 0, 0.5], ["S", "8i", 0.2402, 0.2402, 0.3603]], "relaxed_in": "r²SCAN", "starting_structure": "a calculated one from the Alexandria database"}, "values": {"band_gap_eV": 0.71, "gap_type": "direct", "valence_top_at": "Γ", "conduction_bottom_at": "Γ", "least_direct_gap_eV": 0.71, "band_gap_with_spin_orbit_eV": 0.71, "least_direct_gap_with_spin_orbit_eV": 0.71}, "ground_state": {"method": "r²SCAN", "program": "dft", "energy_above_hull_meV_per_atom": 18, "band_gap_eV": 0.0, "band_gap_with_spin_orbit_eV": 0.0, "magnetic_order": "none"}, "notes_on_the_results": {"notes": ["The structure was relaxed as a metal's, since r²SCAN leaves it no gap."]}, "run_times": {"this_property": ["HSE06 single point with band energies, 2 runs (8 atoms, 5×5×5 k-mesh): 65 s (bands at 3 k-points) and 80 s (bands at 2 k-points) on 16 vCPUs (AMD EPYC).", "HSE06 single point (8 atoms, 5×5×5 k-mesh): 40 s on 16 vCPUs (Intel Xeon).", "HSE06+SOC single point with band energies, 2 runs (8 atoms, 5×5×5 k-mesh): 4.0 min (bands at 3 k-points) and 4.3 min (bands at 1 k-point) on 16 vCPUs (AMD EPYC).", "Together these used 3.0 vCPU-hours."]}}